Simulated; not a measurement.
{"formula": "Tl2Ag2F7", "space_group": "Cmmm", "property": "relaxed structure and formation energy", "method": {"name": "r²SCAN", "program": "our DFT code", "known_error": "On oxides and halides in our tests, it missed measured formation enthalpies by 0.07 eV per atom and volumes by 1% on average. Its competing phases and elements may have used any of our builds. Put on one zero, their energies agreed within 0.13 meV per atom in nine of ten, but about one magnetic run in fifty ended in another state."}, "notes": ["The values with spin–orbit coupling rest on a further run, with no atom moved. All the others leave it out. In our tests on six compounds, our DFT code and VASP differed by 0.01 eV per atom on average in the coupling's effect on the formation energy.", "The hull is built from a list of measured and predicted phases of these elements, in the same method. Most of those were relaxed by a learned potential and then loosely by DFT, which in a few left the potential's cell as it was.", "In our tests the cohesive energies of 22 transition metals missed by 0.4 eV per atom on average, and a compound carries its elements' errors in proportion.", "Without spin–orbit coupling, which lowers free atoms of Tl, Pb, Bi and Po, the cohesive energy is too high.", "The states at the Fermi level are averaged over about 0.1 eV.", "A label such as F1 counts that element's sites, in the structure's order.", "The formation energy is relative to hcp Tl, fcc Ag and F₂ molecules."], "caution": "Some of these results are doubtful; see the notes after them.", "values": {"formation_energy_eV_per_atom": -1.651, "energy_above_hull_meV_per_atom": 75, "cohesive_energy_eV_per_atom": 3.11, "band_gap_eV": 0.0, "states_at_fermi_level_per_eV_per_atom": 0.11, "unenhanced_sommerfeld_coefficient_mJ_per_K2_per_mol_of_atoms": 0.25, "density_g_per_cm3": 7.5, "volume_Å3_per_atom": 15.24, "magnetic_order": "none", "formation_energy_with_spin_orbit_eV_per_atom": -1.623, "band_gap_with_spin_orbit_eV": 0.0, "states_at_fermi_level_with_spin_orbit_per_eV_per_atom": 0.11, "dimensions_of_bonding": 3, "is_polar": false, "nearest_neighbours_Å": {"Tl–F": 2.26, "Ag–F": 2.49}, "neighbours": {"Tl": "7 F (1 at 2.26, 2 at 2.27 and 4 at 2.31 Å)", "Ag": "6 F (4 at 2.49 and 2 at 2.53 Å) and 1 Ag at 3.18 Å", "F1": "2 Tl at 2.26 Å (180° apart)", "F2": "2 Tl at 2.27 Å (108° apart) and 2 Ag at 2.53 Å", "F3": "2 Tl at 2.31 Å and 2 Ag at 2.49 Å"}, "shortest_distances_of_other_pairs_Å": {"Tl–Tl": 3.69, "Tl–Ag": 3.92}, "lowest_mixture_of_other_formulas": [{"formula": "TlAg2F5", "space_group": "Pnma", "share_of_atoms": 0.727, "formation_energy_eV_per_atom": -1.617, "structure_is_from": "Alexandria"}, {"formula": "TlF2", "space_group": "C2/c", "share_of_atoms": 0.273, "formation_energy_eV_per_atom": -2.018, "structure_is_from": "OQMD"}], "energy_above_that_mixture_meV_per_atom": 75}, "structure": {"cell": {"a": 7.337, "b": 8.215, "c": 5.562}, "sites": [["Tl", "4i", 0, 0.2753, 0], ["Ag", "4h", 0.2169, 0, 0.5], ["F", "2a", 0, 0, 0], ["F", "4l", 0, 0.5, 0.239], ["F", "8m", 0.25, 0.25, 0.2493]], "relaxed_in": "r²SCAN", "before_relaxation": {"source": "a calculated one from the Alexandria database", "space_group": "C2/m", "cell": {"a": 8.346, "b": 7.522, "c": 5.756, "beta": 91.31}, "sites": [["Tl", "4i", 0.2737, 0, 0.5017], ["Ag", "4g", 0, 0.232, 0], ["F", "2c", 0, 0, 0.5], ["F", "4i", 0.4952, 0, 0.2663], ["F", "8j", 0.2433, 0.2483, 0.255]]}}, "notes_on_the_results": {"notes": ["DFT reaches this structure both by itself and after a learned potential has taken the relaxation's first steps. No distortion of lower symmetry was looked for, except any that an order of spins or orbitals brings, so the crystal may be unstable against one.", "The crystal's relaxation began in space group C2/m with 11 atoms in the primitive cell, and ended within 0.03 Å of the higher symmetry of space group Cmmm.", "Through its 7 F, Tl shares edges with 3 Tl and 4 Ag, and corners with 1 Tl and 4 Ag. Through its 6 F, Ag shares edges with 4 Tl and 3 Ag, and corners with 4 Tl.", "No other structure of this formula was found to lie lower.", "No lower state came from starting with parallel or opposed spins.", "In our runs, under 1% of the halogen-rich crystals that began from a measured structure were metals without moments. So the real crystal may distort, split its valences or take moments, and have a gap, though HSE06 seldom opened one in such a metal's own structure."]}, "run_times": {"relaxation_and_ground_state": ["The learned potential PET-MAD, first guess at the structure, which DFT may not use (11 atoms): 11 s on 4 vCPUs (AMD EPYC).", "Our DFT code, r²SCAN single point, 7 runs (11 atoms): from 6 s (120 k-points, light settings) to 19 s (48 k-points, spin-polarised) on 4 vCPUs (Intel Xeon), summing to 90 s.", "Our DFT code, r²SCAN single point, 4 runs (22 atoms, spin-polarised, light settings): from 9 s (4×4×4 k-mesh) to 12 s (60 k-points) on 16 vCPUs (Intel Xeon), summing to 43 s.", "Our DFT code, r²SCAN relaxation, 4 runs (11 atoms): from 8 s (96 k-points, 6 steps) to 26 s (240 k-points, 9 steps) on 16 vCPUs (Intel Xeon), summing to 61 s.", "Our DFT code, r²SCAN single point with band energies (11 atoms, 288 k-points, bands at 320 k-points): 16 s on 16 vCPUs (Intel Xeon).", "Our DFT code, r²SCAN single point with density of states (11 atoms, 147 k-points, 1,176-point k-mesh for the density of states): 10 s on 16 vCPUs (Intel Xeon).", "Our DFT code, r²SCAN+SOC single point with density of states (11 atoms, 147 k-points, 1,176-point k-mesh for the density of states): 64 s on 16 vCPUs (Intel Xeon).", "Together these used 58 vCPU-minutes."]}}